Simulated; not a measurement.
{"formula": "MgIr3B", "space_group": "R-3m", "property": "Bader charges", "method": {"name": "r²SCAN, with Bader's analysis of the density", "program": "our DFT code", "known_error": "In our tests on over 100 crystals, our DFT code's and VASP's mean charges of an element differed by 0.01 e in the median, and by about 0.3 e at most, in perchlorates, where our DFT code's match a calculation with all the electrons."}, "notes": ["A Bader charge is not an oxidation state: in a salt it's usually smaller, and in an alloy it also counts how the atoms share the space.", "Our own script averages the atoms' charges, and gives any maximum of the density on a bond between two like atoms of a non-metal or metalloid to those atoms.", "Electrons between the atoms, as in an electride, count as an atom's unless the density has a maximum there.", "The values leave out spin–orbit coupling."], "structure": {"cell": {"a": 5.558, "c": 15.454}, "sites": [["Mg", "6c", 0, 0, 0.1017], ["Ir", "18h", 0.1626, 0.8374, 0.4238], ["B", "6c", 0, 0, 0.3293]], "relaxed_in": "r²SCAN", "starting_structure": "a calculated one from the Alexandria database"}, "values": {"mean_charges_e": {"Mg": 1.63, "Ir": -0.65, "B": 0.33}, "mean_basin_volumes_Å3": {"Mg": 5.6, "Ir": 19.2, "B": 5.8}}, "ground_state": {"method": "r²SCAN", "program": "our DFT code", "energy_above_hull_meV_per_atom": 62, "magnetic_order": "none"}, "run_times": {"this_property": ["Our DFT code, r²SCAN single point with Bader charges (10 atoms, 9×9×9 k-mesh): 70 s on 4 vCPUs (Intel Xeon)."]}}